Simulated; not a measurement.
{"series": "The size of Cr on a site of Ni in metals", "what_changes": "the host", "about": "These values are gathered from the members' own records, and the series may have further members that aren't given here. A pair of members is compared in the methods that have both. The methods disagree on it if two put it in opposite orders, each by more than any stated margin, and it's otherwise too close to tell if one is within that margin. Signs are counted likewise. A percentage is null where the mean size is within the margin. Agreement between methods doesn't show that they're right.", "quantities": [{"quantity": "the relaxation volume, in Å³", "methods_and_checks": ["Plane-wave PAW DFT, from supercells' stresses, with each method on its own lattice. On about 4×4×4 k-points the main method (PBEsol, or RPBE in Fe, Co and Ni) missed 63 measured volumes of solutes and vacancies in elemental metals by just over 25% of their mean size on average, with every clear sign right, which narrowly fails a mark that was set beforehand. It was worst in iron and for both vacancies that were checked, whose contractions came out about twice the measured ones. No compound was checked. The series' departures from straight lines depend on the k-mesh, and are unsure."], "members": [{"member": "B2 NiAl", "PBEsol": 3.8, "r²SCAN": 5.6, "RPBE": 4.9}, {"member": "fluorite-type NiSi2", "PBEsol": -2.7, "r²SCAN": -2.5, "RPBE": -2.7}, {"member": "orthorhombic NiSi", "PBEsol": 3.0, "r²SCAN": 4.4, "RPBE": 3.1}], "agreement": {"margin": 0.7, "all methods": {"on_each_member's_sign": {"agree": 3, "disagree": 0}, "on_each_pair's_order": {"agree": 3, "disagree": 0}}, "r²SCAN against PBEsol": {"on_each_member's_sign": {"agree": 3, "disagree": 0}, "on_each_pair's_order": {"agree": 3, "disagree": 0}, "mean_difference": 1.13, "mean_absolute_difference_as_percent_of_the_mean_size": 35.8, "mean_absolute_difference_in_changes_between_members_as_percent_of_their_mean_size": 24.6}, "RPBE against PBEsol": {"on_each_member's_sign": {"agree": 3, "disagree": 0}, "on_each_pair's_order": {"agree": 3, "disagree": 0}, "mean_difference": 0.4, "mean_absolute_difference_as_percent_of_the_mean_size": 12.6, "mean_absolute_difference_in_changes_between_members_as_percent_of_their_mean_size": 16.9}}}]}